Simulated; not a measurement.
{"formula": "RbPuSiS4", "space_group": "P-1", "property": "relaxed structure and formation energy", "method": {"name": "r²SCAN+rVV10", "program": "dft", "known_error": "On compounds of Pa to Cm in our tests, with or without rVV10, it missed over 50 measured formation enthalpies by 0.07 to 0.08 eV per atom and 147 volumes by 2.2% on average."}, "notes": ["A learned potential took the relaxation's first steps, and DFT finished it. No distortion of lower symmetry was looked for, except any that an order of spins or orbitals brings, so the crystal may be unstable against one.", "The values with spin–orbit coupling rest on a further run, with no atom moved and the spins started along c. All the others leave it out. With Pa to Cm we haven't tested the coupling's effect on the formation energy against measurement, and it can differ much between functionals and between programs.", "The hull is built from a list of measured and predicted phases of these elements, in the same method. Most of those were relaxed by a learned potential and then loosely by DFT, which in a few left the potential's cell as it was.", "In our tests the cohesive energies of Th to Cm missed by up to 1 eV per atom.", "The density takes Pu's mass number as 244.", "A label such as S1 counts that element's sites, in the structure's order.", "Our list of phases has no other structure of this formula, so none was compared.", "A partly filled 5f shell has several states in r²SCAN, and a calculation can end in one that is up to 0.1 eV per atom above the lowest, with another gap and another ranking of the magnetic orders. An order of the 5f electrons can distort a crystal far more here than it really does: in our tests it strained a cubic one by 3.5%.", "The moments on plutonium are the spins alone, without the orbital moment, which opposes the spin and is usually as large or larger. The real moments on plutonium, and their order, may be quite different, or they may vanish. With five 5f electrons plutonium's real moment is about 1 μB at most, and with six it is zero, so a larger spin here doesn't mean a larger real moment.", "Plutonium has no stable isotope, so this crystal is radioactive.", "With spin–orbit coupling a gap in r²SCAN+rVV10 is usually too narrow, so it needn't be nearer the real one than the gap without.", "r²SCAN+rVV10 can choose the wrong magnetic order, or give one to a crystal that really has none."], "caution": "Some of these results are doubtful; see the notes after them.", "structure": {"cell": {"a": 6.458, "b": 6.64, "c": 8.888, "alpha": 89.67, "beta": 71.6, "gamma": 85.09}, "sites": [["Rb", "2i", 0.2267, 0.25, 0.0638], ["Pu", "2i", 0.2683, 0.2857, 0.5477], ["Si", "2i", 0.287, 0.7477, 0.3218], ["S", "2i", 0.0869, 0.764, 0.1755], ["S", "2i", 0.0949, 0.7267, 0.5644], ["S", "2i", 0.4821, 0.5111, 0.7275], ["S", "2i", 0.4884, 0.9901, 0.2966]], "relaxed_in": "r²SCAN+rVV10", "before_relaxation": {"source": "a calculated one from the Alexandria database", "space_group": "P2_1/m", "cell": {"a": 6.511, "b": 6.625, "c": 9.109, "beta": 107.75}, "sites": [["Rb", "2e", 0.2302, 0.25, 0.4357], ["Pu", "2e", 0.2695, 0.25, 0.9492], ["Si", "2e", 0.7172, 0.25, 0.8306], ["S", "2e", 0.9084, 0.25, 0.6799], ["S", "2e", 0.9125, 0.25, 0.065], ["S", "4f", 0.4995, 0.001, 0.2057]]}}, "values": {"formation_energy_eV_per_atom": -1.555, "energy_above_hull_meV_per_atom": 0, "cohesive_energy_eV_per_atom": 4.65, "band_gap_eV": 0.82, "gap_is_direct": true, "least_direct_gap_eV": 0.82, "density_g_per_cm3": 4.48, "volume_Å3_per_atom": 25.73, "magnetic_order": "ferromagnetic", "kind_of_order_is_decided_in_this_method": false, "net_moment_μB_per_formula_unit": 5.0, "formation_energy_with_spin_orbit_eV_per_atom": -1.541, "band_gap_with_spin_orbit_eV": 0.64, "dimensions_of_bonding": 3, "is_polar": false, "nearest_neighbours_Å": {"Si–S": 2.1, "Pu–S": 2.82, "Rb–S": 3.3}, "neighbours": {"Rb": "8 S at 3.30 to 3.52 Å", "Pu": "7 S at 2.82 to 3.03 Å", "Si": "4 S (1 at 2.10, 1 at 2.12 and 2 at 2.13 Å) [SiS₄ tetrahedron, angles 103 to 114°]", "S1": "1 Si at 2.10 Å, 1 Pu at 2.82 Å and 3 Rb (1 at 3.37, 1 at 3.48 and 1 at 3.52 Å)", "S2": "1 Si at 2.13 Å, 2 Pu at 2.83 and 3.03 Å and 1 Rb at 3.30 Å", "S3 and S4": "1 Si at 2.12 to 2.13 Å, 2 Pu at 2.87 to 2.93 Å and 2 Rb at 3.43 to 3.50 Å"}, "shortest_distances_of_other_pairs_Å": {"Pu–Si": 3.41, "Rb–Si": 3.85}, "lowest_mixture_of_other_formulas": [{"formula": "Rb2Si2S5", "space_group": "C2/c", "share_of_atoms": 0.643, "formation_energy_eV_per_atom": -1.181, "structure_is_by_analogy": true}, {"formula": "Pu2S3", "space_group": "Pnma", "share_of_atoms": 0.357, "formation_energy_eV_per_atom": -2.157, "structure_is_by_analogy": true}], "energy_above_that_mixture_meV_per_atom": -26}, "notes_on_the_results": {"notes": ["The crystal's relaxation began in space group P2_1/m with 14 atoms in the primitive cell, and didn't keep that symmetry.", "Through its 7 S, Pu shares edges with 3 Pu and 3 Si, and a corner with 1 Si. Through its 4 S, Si shares edges with 3 Pu, and a corner with 1 Pu. That count leaves out Rb.", "The formation energy is relative to bcc Rb, distorted δ-Pu (not its usual form, antiferromagnetic in r²SCAN+rVV10, unlike the real metal), diamond Si and orthorhombic S₈.", "The magnetic order is undecided, since an order that lay near or below parallel spins in rougher runs has no final run on this structure.", "The band gap is direct, at Γ. Both edges of the gap belong to the majority spin. The valence bands are as high at a point near k = (0.25, −0.06, 0.17), to within 0.01 eV. r²SCAN puts the filled 5f levels of plutonium too high and the empty ones too low, so the real gap may be much wider than r²SCAN's. Here k is in the reciprocal axes of the conventional cell."]}, "run_times": {"relaxation_and_ground_state": ["The learned potential PET-OMat, first guess at the structure, which DFT may not use (14 atoms): 15 s on 4 vCPUs (Intel Xeon).", "r²SCAN+rVV10 single point (14 atoms, 24 k-points, spin-polarised): 96 s on 4 vCPUs (Intel Xeon).", "r²SCAN+rVV10 single point, 22 runs (spin-polarised): from 10 s (28 atoms, 18 k-points, light settings) to 7.8 min (28 atoms, 72 k-points) on 16 vCPUs, summing to 31 min.", "r²SCAN+rVV10 relaxation, 2 runs (spin-polarised): 3.3 min (14 atoms, 60 k-points, 8 steps) and 34 min (28 atoms, 40 k-points, 13 steps) on 16 vCPUs (Intel Xeon).", "r²SCAN+rVV10 single point with band energies, 3 runs (14 atoms, spin-polarised): from 35 s (45 k-points, bands at 17 k-points) to 3.8 min (120 k-points, bands at 225 k-points) on 16 vCPUs, summing to 5.9 min.", "r²SCAN+rVV10+SOC single point with band energies, 2 runs (14 atoms, 45 k-points): 8.3 min (bands at 17 k-points) and 21 min (with a search for the band edges over many further k-points) on 16 vCPUs (Intel Xeon).", "Together these used 28 vCPU-hours."]}}